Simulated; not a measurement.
{"material": "amorphous Si₉₄N₆ at 2.399 g/cm³", "nominal_atomic_percent": {"N": 6.0, "Si": 94.0}, "how_its_cells_were_made": "Learned potentials (NEPs) cooled 6 melts of about 100 atoms (starting temperature 2000 to 2200 K) at 3.7 to 14 K/ps, at the stated density. Of several coolings of each, the amorphous one of lowest energy was annealed by the learned potential PET-MAD. The amorphous ones were 6 from NEP89. VASP, in r²SCAN+rVV10 without spin, then relaxed each glass's atoms at 0 K. Springs hindered gas molecules from forming while it was hot. The density is an input. So fast a quench leaves far more dangling bonds than a real film has, and the composition may really crystallise or unmix.", "cell": "Number 3 of 6. One cell's values scatter about the glass's.", "atoms_in_the_cell": {"N": 6, "Si": 94}, "structure": {"method": "A learned potential's quench, last relaxed in r²SCAN+rVV10 by our DFT code.", "cubic_cell_side_angstrom": 12.354, "positions_angstrom": {"N": [[4.57, 5.02, 4.11], [6.42, 7.17, 3.8], [8.82, 1.0, 10.52], [6.82, 4.83, 2.43], [2.92, 8.28, 4.15], [10.81, 8.82, 9.04]], "Si": [[6.15, 1.94, 12.12], [4.12, 10.24, 10.32], [3.92, 8.98, 7.24], [5.03, 2.04, 3.2], [5.16, 4.27, 2.64], [3.03, 0.93, 2.85], [2.13, 2.68, 7.58], [3.32, 11.83, 11.8], [6.92, 6.58, 2.23], [5.65, 5.7, 8.74], [9.24, 11.82, 0.77], [8.05, 0.69, 6.71], [9.1, 6.05, 6.27], [9.87, 11.99, 7.89], [10.72, 5.63, 7.89], [9.38, 0.96, 4.85], [4.98, 2.3, 5.51], [10.15, 12.28, 10.12], [7.08, 3.64, 10.8], [10.55, 9.47, 5.96], [7.11, 10.58, 3.72], [6.61, 9.52, 0.1], [7.55, 0.2, 11.39], [5.53, 6.2, 4.93], [3.5, 0.16, 7.88], [3.37, 7.18, 0.62], [1.42, 3.88, 4.19], [3.23, 8.04, 10.73], [0.13, 9.41, 8.63], [1.45, 4.22, 1.88], [9.01, 7.06, 1.24], [12.22, 6.47, 11.22], [0.35, 11.42, 3.5], [9.87, 4.9, 1.04], [0.26, 10.18, 12.19], [1.0, 8.53, 10.64], [3.85, 2.05, 9.11], [5.83, 10.98, 1.83], [6.46, 10.61, 10.37], [2.31, 9.49, 5.34], [1.44, 1.65, 1.3], [10.29, 1.5, 1.29], [3.96, 1.64, 11.38], [4.48, 0.07, 5.82], [8.76, 8.74, 12.0], [1.28, 0.64, 6.5], [10.5, 7.17, 9.63], [12.33, 0.73, 9.96], [10.17, 8.25, 2.82], [12.07, 5.52, 4.44], [10.46, 3.29, 8.2], [9.6, 9.67, 8.07], [12.08, 1.19, 2.75], [2.64, 10.49, 8.54], [12.06, 5.73, 1.18], [12.25, 11.75, 8.01], [3.56, 7.34, 5.48], [0.24, 6.25, 6.59], [2.52, 5.71, 6.85], [9.29, 7.92, 4.94], [3.53, 4.9, 1.0], [3.69, 6.95, 8.57], [7.46, 9.12, 8.78], [5.73, 3.34, 8.85], [10.48, 2.75, 5.85], [0.35, 8.61, 6.44], [1.41, 10.11, 1.89], [6.21, 9.26, 6.79], [6.53, 0.94, 1.87], [3.49, 4.15, 5.28], [2.39, 11.89, 4.75], [12.33, 7.23, 2.9], [9.85, 4.61, 4.61], [2.15, 8.06, 2.6], [7.09, 8.51, 4.69], [8.42, 4.11, 2.74], [9.17, 2.7, 10.24], [9.27, 10.51, 2.75], [6.6, 5.98, 10.91], [6.93, 5.32, 6.72], [8.51, 1.79, 2.79], [10.34, 10.44, 11.66], [1.09, 0.01, 11.83], [0.4, 4.12, 10.93], [3.51, 11.32, 1.68], [6.58, 11.42, 5.88], [10.6, 11.3, 4.49], [6.83, 2.87, 6.85], [10.68, 3.24, 11.95], [0.26, 2.82, 9.01], [2.4, 3.31, 12.07], [0.15, 2.09, 4.93], [8.25, 7.41, 10.19], [5.68, 7.35, 0.4]]}}, "density": {"method": "It's an input.", "g_per_cm3": 2.4}, "pressure": {"method": "The static pressure at that density, in r²SCAN+rVV10 by our DFT code.", "known_error": "It was within 1.5 GPa of VASP's in 19 films. It depends on the quench, and isn't a prediction of a deposited film's stress.", "gpa": 0.9}, "thermal_conductivity": {"method": "Calculated by the harmonic theory of Allen and Feldman, in r²SCAN+rVV10 without spin, by our plane-wave PAW DFT code. That relaxed the cell's atoms again at its volume, to 0.003 eV/Å, and found its force constants by perturbation theory, at 500 eV and the k-point (¼, ¼, ¼). They were interpolated to 4×4×4 wavevectors, with the long-ranged forces of the Born charges. A mode's diffusivity sums its couplings to the others by the heat flux, and we gave that sum's delta function a Gaussian's standard deviation of 1.1 meV, which is four spacings of the lower half of the modes. The modes have Bose–Einstein statistics, and the structure is frozen at every temperature. Anharmonicity, the long free paths of sound waves, any electrons' heat and a film's interfaces are left out.", "known_error": "It failed its check, and can read far too low. For 17 films of silicon nitride, silicon and carbon at room temperature, it gave a median 0.7 of the measured value, and 0.4 to 1.0 for eight in ten. It told them apart no better than one constant does. Hydrogenated silicon came out at a third of the measured value, and a bulk diamond-like carbon at under a tenth. Three carbon films read 0.8 to 1.5 at room temperature, and 0.4 to 0.9 at 100 K.", "cautions": ["Some of these results are doubtful; see the notes after them."], "at_300_k_w_per_m_k": 0.784, "along_x_y_and_z_at_300_k_w_per_m_k": [0.813, 0.779, 0.761], "by_temperature_w_per_m_k": {"100 K": 0.47, "150 K": 0.619, "200 K": 0.703, "250 K": 0.753, "300 K": 0.784, "400 K": 0.819, "500 K": 0.836, "600 K": 0.846}, "notes_on_the_results": {"cautions": ["In this cell, halving or doubling the Gaussian changes the value at 300 K by 13%.", "In this cell, halving or doubling the Gaussian changes the value at 100 K by 20%."]}}, "dielectric_response": {"method": "Perturbation theory in r²SCAN+rVV10 by our DFT code, on a shifted 2×2×2 mesh, with the ions' part from the harmonic modes at Γ. One soft mode can dominate that part in a cell.", "known_error": "These weren't checked against measurements, and defect levels in a quenched cell's gap can inflate them. In 16 cells the electronic constant was a median 7% above that of a method in VASP, and the static one 11%.", "electronic_dielectric_constant": 18.8, "static_dielectric_constant": 20.3, "mean_born_charges_e": {"N": -3.91, "Si": 0.25}}, "run_times": ["r²SCAN+rVV10 relaxation, perturbation theory with a field and Allen–Feldman sums in our DFT code (100 atoms): 1,768 s on 16 vCPUs (AMD EPYC)."]}